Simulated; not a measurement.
{"formula": "Sr2Rh4SnGe3", "space_group": "P-4m2", "property": "optical response and colour of a metal", "method": {"name": "r²SCAN", "program": "dft", "known_error": "In our tests on 21 metals, its reflectance near 633 nm missed the measured one by 4 percentage points in the median, but by 19 to 28 in copper, TiN and AuAl₂, and in an earlier test by 38 in VN."}, "notes": ["The spectrum is that of independent particles, without local fields or spin–orbit coupling. The free electrons' damping isn't calculated, but taken as 0.1 eV. The transitions between bands are smeared by 0.1 eV, and their lifetimes, which would smooth peaks and dips, are left out.", "A reflectance is a flat surface's at normal incidence, and the colour is that of its mirror reflection in daylight. They and ε are means over polarisations. The film is free-standing and has that mean ε, and the sunlight is AM1.5G. The sphere is far smaller than the wavelength, and a value for a range is a mean over photon energy.", "The lowest plasmon is taken as the first energy at which ε₁ rises through zero with an ε₂ under 2, or under 5 if that zero is sharp. The strongest peak of energy loss can lie far higher. Over 8 eV ε₁ often grazes zero, so the plasmon can be many eV wide, and another zero could have counted. Its energy hasn't been tested against measurement."], "structure": {"cell": {"a": 4.326, "c": 10.412}, "sites": [["Sr", "2g", 0, 0.5, 0.2437], ["Rh", "1a", 0, 0, 0], ["Rh", "1b", 0.5, 0.5, 0], ["Rh", "2g", 0, 0.5, 0.6389], ["Sn", "1c", 0.5, 0.5, 0.5], ["Ge", "1d", 0, 0, 0.5], ["Ge", "2g", 0, 0.5, 0.8805]], "relaxed_in": "r²SCAN", "starting_structure": "a calculated one from the Alexandria database"}, "values": {"unscreened_plasma_energy_of_free_electrons_eV": 3.61, "least_unscreened_plasma_energy_over_polarisations_eV": 2.15, "polarisation_of_plasmon_and_onset": "across c", "lowest_plasmon_eV": 13.85, "interband_onset_eV": null, "reflectance_percent": {"450 nm": 45, "550 nm": 52, "633 nm": 60, "650 nm": 62}, "permittivity_at_633_nm": {"ε1": -6.4, "ε2": 12}, "interband_ε2": {"0.5 eV": 84, "0.75 eV": 49, "1 eV": 34, "1.25 eV": 35, "1.5 eV": 22, "2 eV": 11, "3 eV": 8.8, "5 eV": 5.8}, "plasmonic_quality_−ε1/ε2_at_633_nm": 0.54, "colour_CIELAB": {"L*": 78, "a*": 1, "b*": 7, "C*": 7}, "sunlight_absorbed_by_an_opaque_piece_percent": 39, "daylight_through_a_10_nm_film_percent": 35, "width_of_hyperbolic_range_eV": 0.0, "absorption_of_a_small_sphere_in_water_um2_per_um3": {"400 to 700 nm": 25, "700 to 1350 nm": 5.5}, "mean_interband_ε2_from_800_to_2500_nm": 41}, "ground_state": {"method": "r²SCAN", "program": "dft", "energy_above_hull_meV_per_atom": 76, "magnetic_order": "none"}, "notes_on_the_results": {"notes": ["The free electrons' plasma energy is 3.61 eV (4.2 across c and 2.2 along c). The plasmon is given for light polarised across c, where the crystal conducts best. That polarisation's ε₁ first rises through zero at 3.94 eV, but with an ε₂ of 5.6 that is too damped to count as a plasmon. The lowest zero that is sharp, or has little loss, is the plasmon at 13.85 eV.", "Up to 8 eV, the mean ε₂ of the transitions between bands has a local peak of 6.9 at 5.4 eV. For light polarised across c, the ε₂ of the transitions between bands is already over 1 at 0.3 eV, the lowest energy that is looked at, so no onset is given. A clear window, in which it stays under 1 just above the plasmon, is looked for only where the plasmon lies under 5 eV.", "At 633 nm, by axis, ε is −4.2 + 14i across c and −11 + 8.3i along c. Depending on the polarisation, it reflects 55% across c and 72% along c, a contrast of 17 points.", "Between 0.5 and 5 eV, a small sphere of it in water absorbs with its most prominent peak at 3.66 eV, where its cross-section for each volume is 55 μm² per μm³ and ε is −0.27 + 5.0i for the polarisation that absorbs most. The sphere's plasmon needs ε₁ near −3.5 and a small ε₂.", "From 5.49 eV to 6.40 eV, ε₁ is negative for one polarisation and positive for another, and that is the widest of several such stretches. But to count as hyperbolic it has to be larger in size than ε₂ in both, and no such range is 0.05 eV wide. Within that stretch it comes nearest at 6.12 eV, where ε is 0.67 + 5.6i across c and −0.58 + 4.9i along c."]}, "run_times": {"this_property": ["r²SCAN single point with independent-particle optics (10 atoms, 294 k-points, 147-point k-mesh for the optics, 163 bands, k·p interpolation between the k-points): 2.4 min on 4 vCPUs (Intel Xeon)."]}}